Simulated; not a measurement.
{"formula": "LaAl4Cm3O12", "space_group": "R32", "property": "band gap", "method": {"name": "HSE06, without phonons or spin–orbit coupling, but for the values that name the coupling", "program": "dft", "known_error": "We have no test on such magnets, and in our tests on four magnetic dioxides of actinides HSE06 missed the measured gap by 0.3 eV on average."}, "notes": ["Whether the gap is direct is left open, since the calculated cell is nearly 4 copies of a smaller one, whose bands it folds together.", "That is with the moments along c, and is only an estimate, since a magnet's band edges may be other states in the two methods.", "The remaining notes are on the crystal's structure and ground state.", "Nearly all the compounds of Cm from which the hull is built are copies of like elements' compounds, so a missing competing phase is likelier than usual.", "r²SCAN can choose the wrong magnetic order, or give one to a crystal that really has none."], "caution": "The crystal's structure or ground state is in some doubt; see the notes after the results.", "values": {"band_gap_eV": 5.75, "gap_type": null, "least_direct_gap_eV": null, "band_gap_with_spin_orbit_eV": 5.14}, "structure": {"cell": {"a": 5.342, "c": 25.882}, "sites": [["La", "3a", 0, 0, 0], ["Al", "6c", 0, 0, 0.1253], ["Al", "6c", 0, 0, 0.3753], ["Cm", "3b", 0, 0, 0.5], ["Cm", "6c", 0, 0, 0.2496], ["O", "9d", 0.4581, 0, 0], ["O", "9e", 0.4455, 0, 0.5], ["O", "18f", 0.0013, 0.5542, 0.2494]], "relaxed_in": "r²SCAN", "starting_structure": "a guess, made by putting other elements into another crystal's structure, with its cell estimated from like compounds, by learned potentials and a fit to DFT's volumes"}, "ground_state": {"method": "r²SCAN", "program": "dft", "energy_above_hull_meV_per_atom": 3, "band_gap_eV": 3.96, "band_gap_with_spin_orbit_eV": 3.35, "magnetic_order": "ferrimagnetic", "kind_of_order_is_decided_in_this_method": false}, "notes_on_the_results": {"notes": ["The gap with spin–orbit coupling is HSE06's, less the 0.61 eV that the coupling takes from the gap in r²SCAN on this structure.", "The remaining notes are on the crystal's structure and ground state.", "The magnetic order is undecided, since the lowest states are too close to rank with confidence."]}, "run_times": {"this_property": ["HSE06 single point with band energies (20 atoms, 36 k-points, bands at 3 k-points, spin-polarised): 2.8 min on 16 vCPUs (Intel Xeon)."]}}